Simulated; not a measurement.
{"formula": "Y2Rh5Zn2Ga", "space_group": "P4/mbm", "property": "orbital make-up of the electronic states", "method": {"name": "r²SCAN, with Löwdin's projections of the states", "program": "our DFT code", "known_error": "In our tests on 61 crystals, our DFT code and VASP agreed within 0.05 eV on a centre and 1 point on a share nine times in ten, but another choice of orbitals often changes a share by 10 to 60% of itself, and typically moves a centre by 0.1 eV, or by 0.3 for an early metal's d and 0.7 for a metal's p."}, "notes": ["Our DFT code projects the states on free atoms' orbitals, made orthogonal by Löwdin's method, and our own script averages over energy, so counts and shares are approximate.", "A shell's centre is the mean energy of the middle 80% of its filled states, over all its element's atoms, and its marks are the means around their 10% and 90% points. Its count includes its share of the bonds, so a formally empty shell has one too.", "In our tests against measurement (in arXiv:1505.05245 and arXiv:2007.11150), r²SCAN put the d states of Zn and Cd 1.6 to 3.2 eV too high.", "Energies are from the Fermi level, and states are counted down to −12 eV, or −17 for Y 4d, Zn 3d, Ga 4s and Ga 4p. A shell may have gaps between its marks, so its centre is a mean and needn't be a level. Weight in a distant band can pull a mark far out, and the centre too.", "Densities of states are of both spins, and are converged to about 5%, except beside narrow peaks and in dips. Those at the Fermi level are averaged over about 0.1 eV, so beside a steep edge they take in its tail.", "The rest of the states lies in shells that aren't named, such as most elements' outer s, or in no orbital, as between the atoms. Most metals' empty p shells aren't projected on, so their neighbours' counts and shares take in part of that weight.", "The d shell of Y is wide enough to take in part of the neighbours' states, so its weight in the filled states and at the Fermi level can be too high."], "structure": {"cell": {"a": 9.599, "c": 3.522}, "sites": [["Y", "4g", 0.1732, 0.6732, 0], ["Rh", "2c", 0, 0.5, 0.5], ["Rh", "8j", 0.0647, 0.1987, 0.5], ["Zn", "4g", 0.3735, 0.8735, 0], ["Ga", "2a", 0, 0, 0]], "relaxed_in": "r²SCAN", "starting_structure": "a calculated one from the Alexandria database"}, "values": {"filled_shells": {"Y 4d": {"electrons_per_atom": 2.1, "centre_eV": -2.68, "lower_mark_eV": -5.7, "upper_mark_eV": -0.6}, "Rh 4d": {"electrons_per_atom": 8.5, "centre_eV": -2.13, "lower_mark_eV": -4.0, "upper_mark_eV": -0.7}, "Zn 3d": {"electrons_per_atom": 9.9, "centre_eV": -7.24, "lower_mark_eV": -7.4, "upper_mark_eV": -6.6}, "Ga 4s": {"electrons_per_atom": 1.2, "centre_eV": -6.78, "lower_mark_eV": -8.1, "upper_mark_eV": -3.4}, "Ga 4p": {"electrons_per_atom": 2.2, "centre_eV": -3.02, "lower_mark_eV": -5.3, "upper_mark_eV": -0.7}}, "states_at_the_fermi_level_per_eV_per_atom": 0.53, "mean_states_per_eV_per_atom_in_ranges_from_the_fermi_level": {"−1.5 to 0 eV": 1.11, "−0.3 to 0 eV": 0.56, "0 to 0.3 eV": 0.49, "0 to 1.5 eV": 0.35}, "shares_at_the_fermi_level_percent": {"Rh 4d": 54, "Y 4d": 15, "Ga 4p": 8, "Ga 4s": 1, "Zn 3d": 1, "the rest": 21}, "states_at_the_fermi_level_per_eV_per_atom_of_its_element": {"Y 4d": 0.39, "Rh 4d": 0.58, "Zn 3d": 0.016, "Ga 4s": 0.044, "Ga 4p": 0.43}}, "ground_state": {"method": "r²SCAN", "program": "our DFT code", "energy_above_hull_meV_per_atom": 69, "magnetic_order": "none"}, "notes_on_the_results": {"notes": ["Within 1.5 eV of the Fermi level the density of states, per eV and atom and averaged over about 0.1 eV, is highest (1.50) at −1.35 eV. Within 1.5 eV of the Fermi level it is lowest (0.16) at +0.80 eV."]}, "run_times": {"this_property": ["Our DFT code, r²SCAN single point with density of states (20 atoms, 160 k-points, 931-point k-mesh for the density of states): 70 s on 16 vCPUs (Intel Xeon)."]}}